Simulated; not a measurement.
{"material": "amorphous Sb₂₂Te₅₉Se₁₉", "family": "selector and phase-change alloys", "design": {"base": "Te", "second": "Sb", "second_percent": 22, "third": "Se", "third_percent": 19, "fourth": null, "fourth_percent": 0}, "nominal_atomic_percent": {"Sb": 22.0, "Se": 19.0, "Te": 59.0}, "method": "One cell of this glass. A learned potential (a NEP) made a melt of about 100 atoms at 1400 K. The DFT code then cooled it on r²SCAN+rVV10's own forces, from 1200 to 300 K at 14 K/ps under 0.3 GPa, at Γ, with large-core PAW datasets, a cutoff of 300 eV, a smearing of 0.15 eV, steps of 10 fs and a loose convergence of the electrons. It then relaxed the atoms and the volume at 0 K, with its usual datasets. One cell's values scatter about the glass's. The load was chosen to bring six trial glasses near their measured densities when a learned potential cooled them. So fast a quench leaves more disorder than a real glass has, and the composition may really crystallise or unmix. The DFT code calculated the cells in r²SCAN+rVV10 at Γ, without spin. A cell counts as relaxed if no force is over 0.15 eV/Å. A learned potential proposes how the ions follow a strain or a field, and directions in which it slides are pinned. That can leave one cell's modulus a fifth too high. The moduli are Voigt's averages, an upper bound. Neighbours are counted within 0.4 Å of the sum of their covalent radii but not across four-membered rings, and their means are over the atoms. The mean bond length averages each kind of bond's median. The formation energy is from the elements' crystals, in the same build and at the same cutoff but on their own k-meshes, with no correction. The electrons' responses are plain r²SCAN's. ε∞ and the Born charges are by perturbation theory, on a shifted 2×2×2 mesh. The spectrum is the DFT code's, of independent electrons on a 2×2×2 mesh, with the empty bands raised by HSE06's shift. Tauc's line is fitted where α is 100,000 to 400,000 per cm. The index is at 1550 nm, from that spectrum alone. The index leaves out the defects' absorption, below the Tauc gap or under 0.25 eV in r²SCAN. From that cut up to the foot of the range of Tauc's fit, or to 0.2 eV above the cut if that is higher, ε₂ is capped by a curve of Tauc's form, (1 − cut/E)², which is scaled to meet the spectrum there, so that ε₂ falls to zero with no step. That shape is a choice. The cut, and the share of ε₂ that the cap keeps, are the whole glass's. A nearly gapless cell's index can be a fifth from the others'. In plain r²SCAN this cell's gap is 0.50 eV at Γ, but 0.36 eV on the spectrum's mesh, so a gap at Γ overstates its band gap.", "check_against_measurements": "None of these values has been checked against measurements.", "atoms_in_the_cell": {"Sb": 22, "Se": 19, "Te": 59}, "density_g_per_cm3": 5.62, "youngs_modulus_gpa": null, "mean_coordination": 2.42, "mean_bond_length_angstrom": 2.787, "formation_energy_ev_per_atom": 0.0, "static_dielectric_constant": 35.497, "refractive_index": 4.406, "tauc_gap_ev": 0.707, "bulk_modulus_gpa": null, "shear_modulus_gpa": null, "electronic_dielectric_constant": 17.097, "hse06_gap_between_levels_at_gamma_ev": 0.753, "failures": [], "structure_relaxed_by_dft": {"cubic_cell_side_angstrom": 15.124, "positions_angstrom": {"Sb": [[6.43, 14.304, 4.014], [12.241, 14.118, 1.153], [2.603, 2.552, 7.444], [2.419, 9.249, 3.269], [6.617, 14.287, 8.214], [3.633, 6.857, 5.795], [6.284, 8.707, 0.502], [7.135, 1.3, 13.902], [12.842, 10.459, 2.95], [7.123, 5.948, 12.943], [6.976, 2.521, 10.479], [8.323, 6.636, 6.666], [10.646, 3.573, 4.757], [2.043, 10.078, 13.071], [10.527, 8.712, 10.605], [14.182, 10.045, 9.032], [0.835, 4.629, 4.797], [12.678, 5.295, 1.735], [2.799, 13.47, 10.991], [0.283, 13.092, 14.455], [9.837, 14.377, 6.108], [0.441, 0.149, 3.893]], "Se": [[9.094, 13.589, 12.047], [0.612, 12.116, 11.844], [10.877, 7.127, 1.158], [4.25, 11.501, 13.25], [6.643, 9.705, 7.514], [1.622, 0.56, 10.369], [12.794, 12.389, 14.352], [8.965, 0.265, 8.379], [3.216, 9.585, 5.69], [14.53, 13.351, 2.28], [1.026, 10.844, 0.27], [3.149, 6.754, 3.199], [5.58, 0.33, 10.339], [8.894, 0.882, 4.387], [7.07, 6.17, 0.399], [1.156, 6.533, 6.559], [9.101, 3.065, 13.764], [0.184, 2.694, 6.463], [1.672, 12.323, 7.806]], "Te": [[11.043, 1.721, 10.921], [8.008, 3.845, 6.907], [0.516, 10.976, 5.943], [12.726, 5.53, 4.563], [5.092, 11.076, 9.032], [6.971, 10.248, 11.354], [3.632, 3.77, 5.082], [12.641, 10.374, 11.466], [9.237, 4.35, 2.419], [3.736, 13.092, 4.323], [14.17, 14.222, 9.231], [6.933, 6.339, 4.201], [10.422, 2.345, 0.767], [13.298, 12.603, 5.533], [10.447, 12.453, 2.566], [14.344, 2.265, 2.534], [5.697, 0.97, 6.168], [11.437, 6.259, 11.747], [9.663, 10.853, 0.243], [2.679, 4.617, 9.464], [6.11, 1.978, 1.304], [4.332, 4.04, 0.893], [12.337, 8.254, 7.787], [4.852, 7.663, 12.281], [3.632, 7.784, 14.78], [14.818, 8.499, 3.903], [0.192, 3.836, 10.494], [1.749, 1.659, 12.88], [15.09, 6.602, 1.187], [13.574, 5.413, 8.897], [10.701, 8.865, 4.012], [1.95, 2.609, 0.729], [8.84, 11.869, 10.08], [2.931, 9.366, 9.828], [14.26, 1.048, 13.597], [11.869, 1.269, 3.548], [11.503, 14.397, 12.305], [10.411, 9.901, 6.516], [6.182, 7.272, 8.428], [2.851, 0.259, 2.439], [0.139, 5.33, 13.757], [8.991, 8.939, 13.044], [5.385, 3.61, 12.599], [6.575, 9.04, 3.257], [12.877, 3.307, 12.609], [5.592, 11.8, 1.847], [9.393, 5.315, 10.137], [12.694, 1.304, 8.67], [12.223, 9.186, 0.362], [7.232, 12.57, 14.872], [14.244, 7.818, 12.683], [3.438, 13.933, 13.694], [0.475, 7.692, 10.217], [5.623, 3.998, 8.486], [3.161, 14.313, 6.822], [7.795, 12.419, 5.651], [12.304, 12.402, 8.129], [8.717, 14.87, 0.68], [11.198, 4.289, 8.036]]}}, "notes_on_the_results": {"why_null": "Values of youngs_modulus_gpa, bulk_modulus_gpa and shear_modulus_gpa that aren't known to be sound are left out."}, "run_times": ["melt and quench on a learned NEP in LAMMPS, and an anneal on PET-MAD-S 1.6, of which only 4 hot melts are used here, 6 runs (100 atoms): 674 to 760 s each on 4 vCPUs (Intel Xeon).", "r²SCAN+rVV10 dynamics in the DFT code, for one of a quench's four stages, 16 runs (100 atoms): 169 to 309 s each on one H100.", "r²SCAN+rVV10 relaxation, 4 runs (100 atoms): 95 to 129 s each on 8 vCPUs (AMD EPYC).", "r²SCAN optical spectrum and HSE06 levels in the DFT code, 4 runs (100 atoms): 142 to 420 s each on 16 vCPUs (AMD EPYC, Intel Xeon).", "r²SCAN+rVV10 elastic constants in the DFT code, with the ions' moves proposed by the learned potential PET-MAD-S 1.6, 4 runs (100 atoms): 246 to 499 s each on 16 vCPUs (AMD EPYC, Intel Xeon).", "r²SCAN response to a field in the DFT code, 3 runs (100 atoms): 26 to 38 s each on one H100.", "r²SCAN+rVV10 force constants in the DFT code, along moves proposed by the learned potential PET-MAD-S 1.6, 3 runs (100 atoms): 184 to 264 s each on 16 vCPUs (AMD EPYC, Intel Xeon)."]}